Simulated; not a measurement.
{"formula": "DyCuGe", "space_group": "P6_3mc", "property": "sound speeds, the Debye temperature, and rough estimates of the thermal conductivity", "method": {"name": "Christoffel's equation for sound, starting from the crystal as relaxed in PBEsol", "program": "dft", "run_in": "PBEsol", "by_quantity": ["Debye temperature, longitudinal speed of sound, transverse speed of sound: PBEsol, from the elastic constants"], "in_general": "The elastic constants, from strained cells in the ground state's own method, give the speeds and the Debye temperature. Cahill's model gives the conductivity of a glass, and Slack's formula a rough one for the crystal, with no scattering calculated and the anharmonicity guessed from Poisson's ratio. In our test on 51 measured crystals, with r²SCAN's elastic constants, Slack's was typically off by a factor of 2.6, either way. The ground state's own program gives the stresses. Our own scripts fit the elastic constants to them, and apply the published formulas.", "caveats": ["Our PAW files hold the 4f electrons of Dy in the core, as those of a trivalent ion, so its 4f moments and levels are left out unless a method treats that shell by name."]}, "values": {"longitudinal_sound_speed_of_a_polycrystal_in_km/s": 4.52, "shear_sound_speed_of_a_polycrystal_in_km/s": 2.65, "Debye_mean_of_the_sound_speeds_in_km/s": 2.91, "highest_sound_speed_in_any_direction_in_km/s": 4.81, "lowest_sound_speed_in_any_direction_in_km/s": 2.14, "acoustic_impedance_of_a_polycrystal_in_MRayl": 41.2, "Debye_temperature_from_the_elastic_constants_in_K": 330, "least_lattice_thermal_conductivity_at_300_K_by_Cahill's_model_in_W/(m_K)": 0.73, "lattice_thermal_conductivity_at_300_K_by_Slack's_formula_in_W/(m_K)": null}, "structure": {"cell": {"a": 4.209, "c": 7.086}, "sites": [["Dy", "2a", 0, 0, 0], ["Cu", "2b", "1/3", "2/3", 0.2146], ["Ge", "2b", "1/3", "2/3", 0.7749]], "relaxed_in": "PBEsol", "starting_structure": "a calculated one from the Materials Project"}, "notes_on_the_results": {"notes": ["Sound, from the elastic constants by the DFT code's PBEsol: in a polycrystal 4.52 km/s lengthwise and 2.65 in shear, from a bulk modulus of 101 GPa, a shear modulus of 64.0 GPa and a density of 9.12 g/cm³. Its acoustic impedance is 41.2 MRayl.", "The three waves' speeds in km/s are 4.78, 2.96 and 2.74 along a; 3.54, 2.96 and 2.96 along c. Over all directions they range from 2.14 to 4.81.", "Debye temperature: 330 K, from a mean speed of 2.91 km/s, which is over the single crystal's directions and weights the slowest waves most.", "Cahill's model gives 0.73 W/(m K) at 300 K for the conductivity that its lattice would have as a glass, which is roughly the least that it could have.", "In PBEsol it is a metal, whose electrons carry and scatter heat, so Slack's estimate is left out."]}, "run_times": {"this_calculation": ["PBEsol relaxation in a fixed cell for the elastic constants, 4 runs (6 atoms, 2,560 k-points): from 39 s to 3.0 min (both of those: 5 steps) on 16 vCPUs, summing to 6.8 min."]}}